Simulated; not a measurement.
{"formula": "K3AcU2O9", "space_group": "P-3m1", "property": "electric field gradients and quadrupole couplings", "method": {"name": "r²SCAN", "program": "dft", "known_error": "In our tests on 74 crystals, 83 quadrupole couplings of various elements lay typically 10% from the measured ones, and within 25% four times in five, though small ones can be far off."}, "notes": ["The gradients are for atoms at rest. Vzz is the tensor's principal value of largest size. A coupling is the size of eQVzz/h, for the isotope's tabulated quadrupole moment Q (Stone, IAEA, INDC(NDS)-0833, 2021). A site's number counts its element's sites in the structure's order. The gradients are calculated with harder PAW data than usual, which can change the gradients at elements other than U by about a tenth.", "Spin–orbit coupling is left out, which can move the gradients at and beside U. In our tests it moved some heavy elements' by next to nothing, and Bi's in Bi₂Se₃ by over half.", "The remaining notes are on the crystal's structure and ground state.", "Where empty 5f levels set the gap, that in r²SCAN can be far narrower than a hybrid functional's, and we haven't tested it against measurement.", "With spin–orbit coupling a gap in r²SCAN is usually too narrow, so it needn't be nearer the real one than the gap without."], "values": {"sites": {"K1": {"Vzz_1e21_V_per_m2": 0.126, "asymmetry": 0.0, "isotope": "39K", "quadrupole_coupling_size_MHz": 0.184, "highest_NQR_line_MHz": 0.092}, "K2": {"Vzz_1e21_V_per_m2": 0.22, "asymmetry": 0.0, "isotope": "39K", "quadrupole_coupling_size_MHz": 0.32, "highest_NQR_line_MHz": 0.16}, "Ac": {"Vzz_1e21_V_per_m2": -17.6, "asymmetry": 0.0}, "U": {"Vzz_1e21_V_per_m2": 12.6, "asymmetry": 0.0, "Vzz_axis": "along c"}, "O1": {"Vzz_1e21_V_per_m2": 2.99, "asymmetry": 0.04, "isotope": "17O", "quadrupole_coupling_size_MHz": 1.85, "highest_NQR_line_MHz": 0.554}, "O2": {"Vzz_1e21_V_per_m2": 0.39, "asymmetry": 0.7, "isotope": "17O", "quadrupole_coupling_size_MHz": 0.241, "highest_NQR_line_MHz": 0.067}}}, "structure": {"cell": {"a": 6.226, "c": 7.733}, "sites": [["K", "1a", 0, 0, 0], ["K", "2d", "1/3", "2/3", 0.3231], ["Ac", "1b", 0, 0, 0.5], ["U", "2d", "1/3", "2/3", 0.8431], ["O", "3e", 0.5, 0, 0], ["O", "6i", 0.1802, 0.8198, 0.6932]], "relaxed_in": "r²SCAN", "starting_structure": "a calculated one from the Alexandria database"}, "ground_state": {"method": "r²SCAN", "program": "dft", "energy_above_hull_meV_per_atom": 36, "magnetic_order": "none"}, "run_times": {"this_property": ["r²SCAN single point with electric field gradients (15 atoms, 144 k-points, 800 eV cutoff): 89 s on 4 vCPUs (Intel Xeon)."]}}